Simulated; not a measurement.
{"guest": "Br", "face": "CoSi₂(110)", "about": "Br in place of Co, from the face inwards. That bears on whether it gathers at the face of a growing film of CoSi2, or is buried in it. The face was cut from the crystal with a = 5.35 Å, with Co and Si outermost.", "method": "Plane-wave PAW DFT in VASP 6.6.1, with its usual datasets at 450 eV. rev-vdW-DF2 made the structures, from the proposals of the learned potential PET-MAD. RPBE, BEEF-vdW and r²SCAN+rVV10 are single points on those, with all lengths scaled to each one's own lattice. The face is an ideal one, in a small cell with no other defect, and energies are electronic unless they say otherwise. The slab is Co24Si48, 9.5 Å thick with its lowest 24 atoms held, in a cell of 0.81 nm² by 23 Å. Its k-mesh is 2×2 shifted for structures and 4×4 shifted for energies, which are extrapolated from a Gaussian smearing of 0.2 eV, and have a dipole correction. The slab's runs have no spin, and each state was tested for a magnet from one start in rev-vdW-DF2. Against rev-vdW-DF2's, lengths are +0.7% in RPBE, +0.2% in BEEF-vdW, -0.7% in r²SCAN+rVV10. The guest is counted from HBr less ½ H2, in the gas, and the atom that it replaces from ferromagnetic solid Co, which needn't be in equilibrium with this compound.", "search": "One Co atom was replaced in each of 3 of its planes. At each site, PET-MAD relaxed 32 starts up to 1.5 Å off the site, and DFT the lowest one or two that stayed within 2.4 Å of it and left the other atoms on theirs. Any structure in which whole planes of the film had slid was set aside, even if lower, since these values are for the unfaulted film. The guest may be lower between the atoms, on top of the face, or where a neighbour has filled the site, none of which is sought here, and nor is any barrier.", "known_errors": ["Our check against measurements, mostly quoted ones, had only lone atoms in pure metals, with no halogen and only two on a lattice site. It added the interstitials' zero-point energies. For the deepest H's energy against the enthalpy of solution in the bulk, in 14 cases (H), rev-vdW-DF2 was off by a mean 0.11 eV (24% of their mean size), and by 21% in the changes between them, which met our mark. The first figure is 42% in RPBE, 52% in BEEF-vdW and 23% in r²SCAN+rVV10. For the face's state against the deepest, beside the enthalpy of segregation, in 15 cases (C, S, Si and H), rev-vdW-DF2 was off by a mean 0.29 eV (23% of their mean size), and by 56% in the changes between them, which missed our mark. The first figure is 25% in RPBE, 25% in BEEF-vdW and 30% in r²SCAN+rVV10. Those on a lattice site were off by 0.70 eV (50%) and 0.75 eV (79%), against measurements that we had marked beforehand as weak.", "In random samples, the differences between a case's states and tops moved by a mean 0.01 eV (1% of their mean size) and at most 0.10 eV, in 174 cases, with two more k-points each way in rev-vdW-DF2. Lone atoms' formation energies then moved by a mean 0.01 eV (1% of their mean size) and at most 0.14 eV, in 171 cases. The Bader charges' grid wasn't tested.", "Our DFT code, a second code with its own datasets, differed on the energies between states and tops by a mean 0.02 eV (1% of their mean size) and at most 0.14 eV, in 122 cases, and in r²SCAN+rVV10 by a mean 0.02 eV (1% of their mean size) and at most 0.15 eV, in 122 cases. It didn't repeat the formation energies.", "On lattice sites, a larger slab moved those differences in rev-vdW-DF2 by a mean 0.11 eV (13% of their mean size) and at most 0.53 eV, in 18 cases, and the formation energies by a mean 0.09 eV (5% of their mean size) and at most 0.59 eV, in 20 cases.", "Between the atoms, a larger slab moved those differences in rev-vdW-DF2 by a mean 0.08 eV (4% of their mean size) and at most 0.37 eV, in 9 cases, and the formation energies by a mean 0.05 eV (4% of their mean size) and at most 0.20 eV, in 9 cases.", "With three times the starts, on the same potential, 1 of 119 states and 1 of 15 tops were new or over 0.05 eV lower."], "sites": [{"site_under_the_outermost_atoms_Å": 0.0, "the_guest_lies": "beside or over the vacancy, rather than in it", "formation_energy_eV": {"rev-vdW-DF2": -0.06, "RPBE": 0.53, "BEEF-vdW": 0.15, "r²SCAN+rVV10": -0.14, "range": "0.67 eV, 305% of their mean size", "signs": "differ"}, "energy_over_that_at_3.8_Å_eV": {"rev-vdW-DF2": -4.1, "RPBE": -4.04, "BEEF-vdW": -4.24, "r²SCAN+rVV10": -4.44, "range": "0.40 eV, 10% of their mean size", "signs": "agree"}, "in_rev-vdW-DF2": {"move_off_the_site_Å": 2.2, "height_over_the_clean_face's_outermost_atoms_Å": 1.63, "nearest_neighbours_Å": {"Si": [2.42, 2.75]}, "bader_charge_e": -0.55, "largest_move_of_a_film_atom_Å": 0.46, "it_and_its_neighbours_Å": "Br 0.00 0.00 1.63; Si -1.23 1.17 -0.10; Si 1.77 -1.48 0.13"}}, {"site_under_the_outermost_atoms_Å": 1.9, "the_guest_lies": "in the site", "formation_energy_eV": {"rev-vdW-DF2": 3.51, "RPBE": 4.15, "BEEF-vdW": 3.85, "r²SCAN+rVV10": 3.81, "range": "0.64 eV, 17% of their mean size", "signs": "agree"}, "energy_over_that_at_3.8_Å_eV": {"rev-vdW-DF2": -0.52, "RPBE": -0.41, "BEEF-vdW": -0.53, "r²SCAN+rVV10": -0.49, "range": "0.12 eV, 25% of their mean size", "signs": "agree"}, "in_rev-vdW-DF2": {"move_off_the_site_Å": 0.6, "height_over_the_clean_face's_outermost_atoms_Å": -1.33, "nearest_neighbours_Å": {"Si": [2.65, 2.65, 2.72, 2.72, 2.87, 2.87, 2.96, 2.96]}, "bader_charge_e": -0.61, "largest_move_of_a_film_atom_Å": 1.05, "it_and_its_neighbours_Å": "Br 0.00 0.00 -1.33; Si -2.60 -0.03 -1.81; Si 2.60 0.03 -1.81; Si 0.91 -2.53 -1.78; Si -0.91 2.53 -1.78; Si -0.96 -1.66 0.80; Si 0.96 1.67 0.81; Si 0.82 1.17 -3.92; Si -0.82 -1.17 -3.92"}}, {"site_under_the_outermost_atoms_Å": 3.8, "the_guest_lies": "in the site", "formation_energy_eV": {"rev-vdW-DF2": 4.04, "RPBE": 4.57, "BEEF-vdW": 4.39, "r²SCAN+rVV10": 4.3, "range": "0.53 eV, 12% of their mean size", "signs": "agree"}, "in_rev-vdW-DF2": {"move_off_the_site_Å": 0.19, "height_over_the_clean_face's_outermost_atoms_Å": -3.6, "nearest_neighbours_Å": {"Si": [2.66, 2.66, 2.66, 2.66, 2.74, 2.74, 2.76, 2.76]}, "bader_charge_e": -0.7, "largest_move_of_a_film_atom_Å": 0.61, "it_and_its_neighbours_Å": "Br 0.00 0.00 -3.60; Si 0.88 -2.50 -3.74; Si -2.66 0.00 -3.73; Si -0.88 2.50 -3.74; Si 2.66 0.00 -3.74; Si 0.86 1.21 -5.90; Si -0.86 -1.21 -5.90; Si 0.88 1.24 -1.29; Si -0.88 -1.24 -1.29"}}], "doubts": ["Some of these results are doubtful; see the notes after them."], "notes_on_the_results": {"doubts": ["The state at 1.9 Å isn't the lowest that was found. A structure with the guest over 2.4 Å from the site lies 3.40 eV lower, in rev-vdW-DF2 on the structures' mesh, and such structures weren't sought for themselves."]}, "run_times": ["rev-vdW-DF2 single points on a crystal at several volumes in VASP, 2 runs (2 to 3 atoms): 390 to 432 s each on 16 vCPUs (AMD EPYC).", "RPBE single points on a crystal at several volumes in VASP, 2 runs (2 to 3 atoms): 37 to 76 s each on 16 vCPUs (AMD EPYC).", "BEEF-vdW single points on a crystal at several volumes in VASP, 2 runs (2 to 3 atoms): 399 to 445 s each on 16 vCPUs (AMD EPYC).", "r²SCAN+rVV10 single points on a crystal at several volumes in VASP, 2 runs (2 to 3 atoms): 148 to 214 s each on 16 vCPUs (AMD EPYC).", "a search with the learned potential PET-MAD, 4 runs (72 atoms): 59 to 165 s each on 16 vCPUs (AMD EPYC, Intel Xeon).", "rev-vdW-DF2 relaxation of a slab in VASP, with the learned potential PET-MAD choosing the steps, 7 runs (72 atoms): 288 to 774 s each on 16 vCPUs (AMD EPYC, Intel Xeon).", "rev-vdW-DF2 single point on a slab in VASP, with Bader's charges by critic2, 5 runs (72 atoms): 426 to 645 s each on 16 vCPUs (AMD EPYC, Intel Xeon).", "RPBE, BEEF-vdW and r²SCAN+rVV10 single points on a slab in VASP, 4 runs (72 atoms): 2,186 to 3,542 s each on 16 vCPUs (AMD EPYC, Intel Xeon).", "rev-vdW-DF2 test for spin in VASP, 4 runs (72 atoms): 595 to 1,066 s each on 16 vCPUs (AMD EPYC, Intel Xeon).", "rev-vdW-DF2 relaxation of a molecule, and its single points in four functionals, in VASP, 2 runs (2 atoms): 132 to 145 s each on 16 vCPUs (AMD EPYC)."]}